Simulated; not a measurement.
{"formula": "La2GaSi", "space_group": "Amm2", "property": "magnetic moments under pressure", "method": {"name": "r²SCAN, from cells of slightly less and more volume with the shape and atoms relaxed, at 0 K", "program": "dft", "known_error": "In our tests of r²SCAN on three strongly magnetic metals, the net moment's fall with pressure was within 12% of the measured one in two of them, but three times too small in YFe₂, and in 29 crystals whose d ln m/d ln V was 1 or more, another meta-GGA found no magnetic order in half, and typically differed by a factor of two in the rest."}, "notes": ["The remaining notes are on the crystal's structure and ground state.", "r²SCAN can give a metal moments that are too large, or that the real one lacks, and can choose the wrong order."], "caution": "The crystal's structure or ground state is in some doubt; see the notes after the results.", "structure": {"cell": {"a": 4.14, "b": 4.57, "c": 11.452}, "sites": [["La", "2a", 0, 0, 0], ["La", "2b", 0.5, 0, 0.2835], ["Ga", "2a", 0, 0, 0.7074], ["Si", "2b", 0.5, 0, 0.5739]], "relaxed_in": "r²SCAN", "starting_structure": "a guess, made by putting other elements into a structure that a learned potential had relaxed, and scaling its cell"}, "values": {"log_moment_slope_with_log_volume": 0.58, "hydrostatic_bulk_modulus_GPa": 59.5}, "ground_state": {"method": "r²SCAN", "program": "dft", "energy_above_hull_meV_per_atom": 0, "magnetic_order": "ferromagnetic", "kind_of_order_is_decided_in_this_method": false}, "notes_on_the_results": {"notes": ["With 2% less and more volume (steps of 0.02 in ln V), and the shape and atoms relaxed, in the same magnetic order, the pressure changes by +1.23 and −1.15 GPa, which is a bulk modulus of 59.5 GPa. Each 1% of volume changes a by 0.35%, b by 0.32% and c by 0.33%.", "The integral of the spin density's size, which is 0.28 μB per atom, changes by −1.25% when squeezed and by +1.08% when stretched, so d ln m/d ln V is 0.58. The net moment changes by −0.009 and +0.007 μB per formula unit.", "The remaining notes are on the crystal's structure and ground state.", "The magnetic order is undecided, since a rougher run with opposed spins, which are slight within the atomic spheres, ended near or below parallel spins and wasn't followed up."]}, "run_times": {"this_property": ["r²SCAN relaxation in a fixed cell, 8 runs (4 atoms, 1,944 k-points, spin-polarised): from 34 s (1 step) to 2.0 min (3 steps) on 16 vCPUs (Intel Xeon), summing to 8.9 min."]}}